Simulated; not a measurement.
{"formula": "Li4GaOsO6", "space_group": "C2", "property": "band gap", "method": {"name": "HSE06, without phonons or spin–orbit coupling", "program": "dft", "known_error": "In our one test on a magnet of a 4d or 5d metal HSE06's gap was about 2 eV wider than the measured one, and in 44 magnetic insulators of 3d metals it missed by 0.7 eV on average."}, "notes": ["Whether the gap is direct is judged in the zone of the magnetic cell, which is twice as large as the crystal's primitive cell and folds its bands.", "Excitations within a partly filled d shell can absorb light far below this gap.", "Spin–orbit coupling, which is left out, may change this gap.", "The remaining notes are on the crystal's structure and ground state.", "The magnetic orders were compared without spin–orbit coupling, which is strong on Os, and can change which is lowest.", "r²SCAN can choose the wrong magnetic order, or give one to a crystal that really has none."], "caution": "The crystal's structure or ground state is in some doubt; see the notes after the results.", "values": {"band_gap_eV": 2.74, "gap_type": "indirect", "least_direct_gap_eV": 2.84, "band_gap_with_spin_orbit_eV": null}, "structure": {"cell": {"a": 5.098, "b": 8.804, "c": 5.08, "beta": 109.82}, "sites": [["Li", "2a", 0, 0, 0], ["Li", "2a", 0, 0.3196, 0], ["Li", "2a", 0, 0.6618, 0], ["Li", "2b", 0, 0.16, 0.5], ["Ga", "2b", 0, 0.8272, 0.5], ["Os", "2b", 0, 0.493, 0.5], ["O", "4c", 0.2247, 0.6589, 0.7325], ["O", "4c", 0.2441, 0.4848, 0.2718], ["O", "4c", 0.2487, 0.8374, 0.2701]], "relaxed_in": "r²SCAN", "starting_structure": "a calculated one from the Open Quantum Materials Database"}, "ground_state": {"method": "r²SCAN", "program": "dft", "energy_above_hull_meV_per_atom": 11, "band_gap_eV": 1.48, "band_gap_with_spin_orbit_eV": 1.25, "magnetic_order": "antiferromagnetic"}, "notes_on_the_results": {"notes": ["HSE06 with spin–orbit coupling isn't set up here for magnets. The change that the coupling makes in r²SCAN would leave a gap of 2.52 eV, but what it does to this partly filled shell there needn't hold in HSE06.", "The remaining notes are on the crystal's structure and ground state.", "A non-collinear magnetic order, of which none was calculated, is likely to be lower."]}, "run_times": {"this_property": ["HSE06 single point with band energies (24 atoms, 32 k-points, bands at 4 k-points, spin-polarised): 67 s on 16 vCPUs (Intel Xeon)."]}}